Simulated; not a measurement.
{"formula": "ZnMnSnO4", "space_group": "P4_122", "property": "lattice thermal conductivity", "of": {"temperature_K": 300}, "method": {"name": "the phonons' Boltzmann equation with three-phonon, four-phonon and isotope scattering but none by spins, and wave-like tunnelling between branches, on forces from r²SCAN+U", "program": "The DFT code, phono3py 4.13 and FourPhonon 1.3, with our own scripts for the force constants", "known_error": "In our test of r²SCAN near 300 K on 44 crystals that are bonded in three dimensions, it lay typically 13% above single crystals' measured values and 50% above polycrystals', and one in ten was off by a factor of 2. None of those was a metal or a magnet, or held hydrogen."}, "notes": ["The crystal is taken as perfectly ordered, and any mixing of its elements on one kind of site, as in a solid solution, would usually lower the conductivity, and greatly if their masses differ widely.", "The conductivity is a mean over directions, for the perfect lattice as it is at 0 K, whether or not that survives to this temperature.", "The force constants were fitted to the forces in 50 randomly displaced supercells, with Born charges found by perturbation theory with PBEsol+U, on the crystal as relaxed in that, with a U of 3.9 eV on Mn.", "The forces are those of the antiferromagnetic state that was calculated, at 0 K. Heat that the spins carry is left out, and so is their scattering of phonons. That scattering would lower the lattice's part, above all where the spins are disordered. In our test at 300 K, MnF₂, MnO and MnTe, and NiO and Fe₂O₃ with a U, came out at 0.7 to 1.4 times their measured conductivities, but Cr₂O₃ at 3.4 times.", "The strongest bonds set the cubic forces' share, which says little of a loosely held atom.", "The carriers' medians are weighted by the heat that each mode carries, and that of the free path needn't be the product of the other two. These medians follow whichever modes still carry the heat, so more scattering can raise them.", "Branches are counted from the lowest at each wavevector.", "The phonons' mesh has 245 wavevectors, and a listed mode's share of the heat is that of all its equivalent wavevectors together. The modes nearest Γ also stand for the longer waves that the mesh misses, so their shares, and those of the lowest frequencies, depend on the mesh.", "Tunnelling between branches is in the conductivity, and is left out of the shares of the heat and of the medians.", "An element's sites are numbered in the order in which the structure lists them.", "The heat capacity and the diffusivity too are the vibrations' alone.", "Wavevectors q are in the reciprocal axes of the conventional cell.", "The values leave out spin–orbit coupling.", "The remaining notes are on the crystal's structure and ground state.", "In our tests on oxides of divalent Mn or Ni, the gap in r²SCAN with a U was mostly too narrow, by up to 1.8 eV.", "r²SCAN+U can choose the wrong magnetic order, or give one to a crystal that really has none."], "values": {"conductivity_W_per_m_K": 6.3, "conductivity_by_axis_W_per_m_K": {"a": 6.1, "b": 6.1, "c": 6.8}, "isotopically_pure_conductivity_W_per_m_K": 6.4, "conductivity_in_100_nm_grains_W_per_m_K": 3.5, "conductivity_by_axis_within_one_100_nm_grain_W_per_m_K": {"a": 3.3, "b": 3.3, "c": 3.7}, "frequency_below_which_heat_is_carried_in_100_nm_grains_cm-1": {"50%": 62, "90%": 154}, "percent_of_heat_by_the_lowest_three_branches_in_100_nm_grains": 73, "lattice_thermal_diffusivity_mm2_per_s": 2.3, "isochoric_heat_capacity_MJ_per_m3_K": 2.71, "heat_carriers": {"median_free_path_nm": 110, "median_speed_km_per_s": 3.1, "median_lifetime_ps": 27, "percent_of_heat_capacity_that_carries_half_the_heat": 0.38}, "frequency_below_which_heat_is_carried_cm-1": {"50%": 49, "90%": 95}, "percent_of_heat_by_frequency_cm-1": {"0 to 40": 31, "40 to 60": 32, "60 to 80": 21, "80 to 100": 6, "100 to 120": 2, "120 to 140": 2, "140 to 160": 1, "160 to 180": 1, "over 180": 4}, "percent_of_heat_by_branch": {"1": 25, "2": 34, "3": 26, "4": 5, "5": 1, "6": 0, "7 to 84": 9}, "modes_that_carry_the_most_heat": [{"branch": 3, "at": "q = (1/7, 0, 0)", "equivalent_wavevectors": 4, "frequency_cm-1": 47, "speed_km_per_s": 6.0, "lifetime_ps": 34, "percent_of_heat": 7.7}, {"branch": 3, "at": "q = (1/7, 0, 1/5)", "equivalent_wavevectors": 8, "frequency_cm-1": 67, "speed_km_per_s": 5.9, "lifetime_ps": 20, "percent_of_heat": 7.5}, {"branch": 2, "at": "q = (1/7, 0, 0)", "equivalent_wavevectors": 4, "frequency_cm-1": 26, "speed_km_per_s": 3.4, "lifetime_ps": 100, "percent_of_heat": 7.3}, {"branch": 2, "at": "q = (0, 0, 1/5)", "equivalent_wavevectors": 2, "frequency_cm-1": 26, "speed_km_per_s": 3.3, "lifetime_ps": 110, "percent_of_heat": 3.8}, {"branch": 3, "at": "q = (0, 0, 1/5)", "equivalent_wavevectors": 2, "frequency_cm-1": 43, "speed_km_per_s": 5.6, "lifetime_ps": 38, "percent_of_heat": 3.7}, {"branch": 2, "at": "q = (1/7, 1/7, 1/5)", "equivalent_wavevectors": 8, "frequency_cm-1": 44, "speed_km_per_s": 3.3, "lifetime_ps": 35, "percent_of_heat": 3.5}, {"branch": 2, "at": "q = (1/7, 0, 1/5)", "equivalent_wavevectors": 8, "frequency_cm-1": 31, "speed_km_per_s": 2.9, "lifetime_ps": 40, "percent_of_heat": 3.5}, {"branch": 1, "at": "q = (1/7, 0, 1/5)", "equivalent_wavevectors": 8, "frequency_cm-1": 28, "speed_km_per_s": 2.6, "lifetime_ps": 48, "percent_of_heat": 3.5}], "heat_capacity_weighted_anharmonic_linewidth_percent_of_frequency": 2.5, "cubic_forces_at_classical_thermal_displacements_percent_of_harmonic": 16, "four_phonon_percent_of_heat_carrying_phonons_scattering": 7, "tunnelling_percent_of_conductivity": 7}, "structure": {"cell": {"a": 6.229, "c": 8.743}, "sites": [["Zn", "4a", 0, 0.2292, 0], ["Mn", "4c", 0.2506, 0.2506, 0.375], ["Sn", "4b", 0.5, 0.2383, 0], ["O", "8d", 0.0204, 0.2562, 0.7585], ["O", "8d", 0.259, 0.4763, 0.987]], "relaxed_in": "r²SCAN+U (U = 1.7 eV on Mn)", "starting_structure": "a calculated one from the Open Quantum Materials Database"}, "ground_state": {"method": "r²SCAN+U", "program": "dft", "energy_above_hull_meV_per_atom": 0, "magnetic_order": "antiferromagnetic"}, "notes_on_the_results": {"notes": ["The conductivity would be 7% higher without four-phonon scattering, and unchanged in the relaxation-time approximation.", "Our own correction for the longest sound waves, which phono3py's mesh samples poorly, gives 20% of the conductivity.", "The grains' walls are taken to scatter every phonon. The conductivity in grains includes 0.48 W/(m K) of tunnelling, which was calculated again with the walls' scattering added to the modes' widths. The values by axis within one grain include tunnelling.", "Tunnelling isn't calculated again for the mean values without four-phonon scattering and with one isotope of each element, but is held at 0.47 W/(m K).", "By the fitted force constants, the lowest optical mode at Γ is 84 cm⁻¹, moving the atoms mostly perpendicular to c, with 42% of its kinetic energy on Sn, 38% on Zn and 13% on O; and the lowest mode of the waves that double the cell, at Z, is 59 cm⁻¹, moving the atoms mostly perpendicular to c, with 46% of its kinetic energy on Sn, 20% on Mn, 19% on O (10% on O2) and 15% on Zn. A mode can be low because its atoms are heavy, so these shares needn't show which atom is held most loosely.", "A separate calculation of its harmonic spectrum, by frozen waves, found no imaginary mode at its own wavevectors."]}, "run_times": {"this_property": ["Drawing of randomly displaced supercells: 3 s on 4 vCPUs (AMD EPYC).", "r²SCAN+U single point, 54 runs (spin-polarised): from 31 s (84 atoms, 2×2×2 k-mesh) to 2.4 min (140 atoms, 12 k-points) on 16 vCPUs (AMD EPYC), summing to 52 min.", "PBEsol+U single point (28 atoms, 36 k-points, spin-polarised): 32 s on 4 vCPUs (AMD EPYC).", "PBEsol+U single point (28 atoms, 108 k-points, spin-polarised): 23 s on 16 vCPUs (AMD EPYC).", "PBEsol+U relaxation (28 atoms, 36 k-points, spin-polarised, 5 steps): 26 s on 16 vCPUs (AMD EPYC).", "PBEsol+U single point with band energies, 2 runs (28 atoms, 108 k-points, spin-polarised): 20 s (bands at 4 k-points) and 43 s (bands at 58 k-points) on 16 vCPUs (AMD EPYC).", "PBEsol+U DFPT permittivity and Born charges with their ground state (28 atoms, 64 k-points, further k-points of its own for the field's response, spin-polarised): 4.9 min on 16 vCPUs (AMD EPYC).", "phono3py and FourPhonon, phonon Boltzmann transport with three-phonon scattering and randomly sampled four-phonon processes, after a fit of force constants to given forces (28 atoms, 245 three-phonon q-points): 8.0 min on 16 vCPUs (Intel Xeon).", "Together these used 18 vCPU-hours."]}}